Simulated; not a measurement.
{"formula": "AgBi2SbO6", "space_group": "R3", "property": "band gap under pressure", "method": {"name": "r²SCAN, from cells of slightly less and more volume with the shape and atoms relaxed, at 0 K", "program": "dft", "known_error": "In our tests of r²SCAN on nine mostly stiff crystals without moments, the gap's dE/d ln V was on average 1.0 eV from the measured one and its dE/dP 7 meV per GPa, though a soft crystal's error per GPa can be many times that."}, "notes": ["The slopes leave out spin–orbit coupling, which can change them.", "The remaining notes are on the crystal's structure and ground state.", "r²SCAN puts Cu's and Ag's filled d levels too high, so such a compound's gap is typically 0.8 to 1.5 eV too narrow, and can close.", "With spin–orbit coupling a gap in r²SCAN is usually too narrow, so it needn't be nearer the real one than the gap without."], "caution": "Some of these results are doubtful; see the notes after them.", "values": {"gap_slope_with_pressure_meV_per_GPa": -7.5, "gap_slope_with_log_volume_eV": 0.47, "least_direct_gap_slope_with_log_volume_eV": -0.21, "hydrostatic_bulk_modulus_GPa": 62.8}, "structure": {"cell": {"a": 5.919, "c": 14.529}, "sites": [["Ag", "3a", 0, 0, 0], ["Bi", "3a", 0, 0, 0.2413], ["Bi", "3a", 0, 0, 0.7535], ["Sb", "3a", 0, 0, 0.4536], ["O", "9b", -0.003, 0.7442, 0.3583], ["O", "9b", 0.0143, 0.4111, 0.1855]], "relaxed_in": "r²SCAN", "starting_structure": "a calculated one from the Alexandria database"}, "ground_state": {"method": "r²SCAN", "program": "dft", "energy_above_hull_meV_per_atom": 71, "band_gap_eV": 3.0, "band_gap_with_spin_orbit_eV": 2.41, "magnetic_order": "none"}, "notes_on_the_results": {"notes": ["With 2% less and more volume (steps of 0.02 in ln V), and the shape and atoms relaxed, the pressure changes by +1.34 and −1.17 GPa, which is a bulk modulus of 62.8 GPa. Each 1% of volume changes a by 0.11% and c by 0.77%.", "The r²SCAN gap changes by −10 meV when squeezed and by +8 meV when stretched, so dE/d ln V is 0.47 eV and dE/dP is −7.5 meV per GPa.", "The least direct gap changes by +2 meV when squeezed and by −7 meV when stretched, so its dE/d ln V is −0.21 eV and its dE/dP is 3.3 meV per GPa. The two sides differ, so that slope is rough.", "In this method a strain lowers the structure's energy, so it is mechanically unstable, and these results are for it with its symmetry kept.", "A slope of under 1 eV in the volume is within the method's error, so even its sign is unsure."]}, "run_times": {"this_property": ["r²SCAN relaxation in a fixed cell, 5 runs (10 atoms, 320 k-points): from 7 s (1 step) to 18 s (7 steps) on 16 vCPUs (AMD EPYC), summing to 70 s.", "r²SCAN single point with band energies, 3 runs (10 atoms, 4×4×4 k-mesh, bands at 46 k-points): 10 to 15 s each on 4 vCPUs (AMD EPYC), summing to 38 s.", "Together these used 21 vCPU-minutes."]}}